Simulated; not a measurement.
{"conductor": "Ru (hcp)", "grain_boundary": "asymmetric 70° boundary (10 -6 -4 1)/(8 -6 -2 -9)", "guest": "C", "series": ["One C atom in each repeat of the asymmetric 70° boundary (10 -6 -4 1)/(8 -6 -2 -9) of Ru (hcp)"], "method_of_the_energies": "Plane-wave PAW DFT in our DFT code, at 0 K, without vibrations or spin–orbit coupling. The periodic cell has 238 atoms, and two boundaries about 16 Å apart, which an inversion makes alike. r²SCAN relaxed its atoms (to 0.015 eV/Å, on a coarser mesh, and without the program's test for saddles) and its third vector. The energies are single points on a mesh of 20 k-points in the whole zone, in a single layer along the normal, with a Gaussian smearing of 0.15 eV extrapolated to none, and with the search for lower electronic states on. Those in PBEsol and RPBE are on r²SCAN's structures, scaled evenly to each method's own bulk volume. The plane waves fade out smoothly around 540 eV in r²SCAN, 510 eV in PBEsol and 510 eV in RPBE. The segregation energy is the cost of moving the guest to the boundary from the perfect crystal, so a negative one favours the boundary. In the perfect crystal the guest has the lowest of 3 forms that r²SCAN relaxed, in holes that a learned potential proposed or in an atom's place. That cell is fixed, and has 144 sites and 66 k-points. Any of the host's atoms that are gained or lost count at the bulk's energy. The clean boundary has the same cutoffs and k-points.", "method_of_the_resistance": "Landauer transmission at zero bias between two semi-infinite perfect crystals, from plane-wave PAW DFT in our DFT code, in r²SCAN, PBEsol and LAK (the meta-GGA of Lebeda, Aschebrock and Kümmel), all on one structure. The junction's potential comes from a slab of 344 atoms, with about 15 Å or more of each crystal, k-points that span 38 Å or more, a Gaussian smearing of 0.1 eV and no search for lower electronic states. Each crystal's potential comes from a bulk run of its own. The plane waves fade out smoothly around 540 eV in r²SCAN, 510 eV in PBEsol and 570 eV in LAK. The conductance per area, G, is averaged over the electrons' energies at 300 K, with the atoms at rest, and is summed over 52 inequivalent k-points in r²SCAN, on a fixed mesh of 10×10. With G₁ and G₂ the perfect crystals' ballistic conductances, the specific resistance is 1/G − (1/G₁ + 1/G₂)/2, a formula that takes the arriving electrons' directions to be randomised. 1 fΩ m² is 10⁻¹⁵ Ω m². The junction is one boundary of the periodic cell, cut midway to the next on each side, and not relaxed again. The program's second, refined self-consistent run was left out.", "structure_found_by": "The clean boundary is the lowest that r²SCAN relaxed after a search on learned potentials. The learned potential PET-MAD relaxed one C atom in each of 152 of the boundary's holes, which gave 94 unlike sites that lie within 4 Å of its plane and beside a disturbed atom. This series takes that potential's three lowest, and others spread evenly over its ranks. This one was number 29 from the lowest, and r²SCAN relaxed it, with no annealing. The guests repeat with the cell.", "tests": "For three lone O and C atoms at such boundaries in Ru and Cu, finer meshes at the boundary changed the segregation energy by at most 0.025 eV (2.5%). A finer sum over k-points, with 15 Å of each crystal in place of 11, changed the added resistance by at most 3% of itself. Thicker grains weren't tested with a guest. Without one, grains about 1.7 times as thick changed the resistance by 7% in MoSi2, by 4% in Cu and by under 2% in seven other conductors. On 15 ordered grain boundaries in 11 conductors, 25 Å of each crystal in the slab changed the resistance by at most 0.5%. As a second code, SIESTA with TBtrans repeated 21 of our smaller general boundaries and faults in PBEsol, on the same structures and by the same formula. Of those, 9 had guests, and all were drawn at random. Our DFT code's whole resistance differed from SIESTA's by a median 0.9%, and by at most 19%.", "lab_check": "We found no usable measurement of what a known amount of an impurity adds to a boundary's resistance. On elemental metals' clean boundaries this method missed its lab check, as in earlier studies, since real polycrystals resisted up to several times as much. These energies haven't been compared with measurements.", "geometry": {"chosen": "At random, from the boundaries with unlike planes on the two sides that fit a small periodic cell, are turned by over 15° and lie over 10° from a symmetric one. It stands for a general boundary, but isn't a draw from a real film's.", "lower grain": {"plane": "(10 -6 -4 1)", "along_x": "[0 -1 1 -2]"}, "upper grain": {"plane": "(8 -6 -2 -9)", "along_x": "[-2 -5 7 0]"}, "disorientation_deg": 70, "that_smallest_equivalent_rotation's_axis_from_the_boundary's_normal_deg": 36, "largest_strain_of_either_grain_in_the_plane_percent": 0.14, "r²SCAN_lattice_constants_A": [2.704, 2.704, 4.262]}, "guests_per_nm2": 0.99, "segregation_energy_eV": {"r²SCAN": -0.99, "PBEsol": -0.86, "RPBE": -0.82}, "second_code": {"about": "The segregation energy in eV, from r²SCAN single points without spin in both programs, on the same structures and the same coarser k-points. VASP's cutoff is 600 eV.", "our DFT code": -0.985, "VASP": -0.975, "difference_percent": -1.0}, "resistance": {"r²SCAN": {"specific_resistance_fOhm_m2": 0.854, "conductance_per_fOhm_m2": 0.672, "perfect_crystal's_ballistic_conductance_per_fOhm_m2": {"lower grain": 1.48, "upper grain": 1.69}, "percent_of_channels_reflected": {"lower grain": 54.7, "upper grain": 60.1}, "percent_that_must_reflect_for_want_of_a_channel_at_the_same_wavevector_of_this_cell": {"lower grain": 0.0, "upper grain": 12.0}, "change_in_the_resistance_on_every_other_k_point_percent": 1.0}, "PBEsol": {"specific_resistance_fOhm_m2": 0.856, "conductance_per_fOhm_m2": 0.67, "perfect_crystal's_ballistic_conductance_per_fOhm_m2": {"lower grain": 1.48, "upper grain": 1.68}, "percent_of_channels_reflected": {"lower grain": 54.6, "upper grain": 60.1}, "percent_that_must_reflect_for_want_of_a_channel_at_the_same_wavevector_of_this_cell": {"lower grain": 0.0, "upper grain": 13.0}, "change_in_the_resistance_on_every_other_k_point_percent": 0.8}, "LAK": {"specific_resistance_fOhm_m2": 0.863, "conductance_per_fOhm_m2": 0.6684, "perfect_crystal's_ballistic_conductance_per_fOhm_m2": {"lower grain": 1.48, "upper grain": 1.69}, "percent_of_channels_reflected": {"lower grain": 55.0, "upper grain": 60.4}, "percent_that_must_reflect_for_want_of_a_channel_at_the_same_wavevector_of_this_cell": {"lower grain": 0.0, "upper grain": 12.0}, "change_in_the_resistance_on_every_other_k_point_percent": 0.9}}, "its_range_across_methods_as_percent_of_their_mean": 1.0, "resistivity_that_one_such_boundary_across_a_line_every_10_nm_would_add_uOhm_cm": {"r²SCAN": 8.54, "PBEsol": 8.56, "LAK": 8.63}, "the_clean_boundary": {"r²SCAN_energy_J_m2": 2.21, "specific_resistance_fOhm_m2": {"r²SCAN": 0.76, "PBEsol": 0.763, "LAK": 0.765}}, "added_resistance": {"fOhm_m2": {"r²SCAN": 0.095, "PBEsol": 0.093, "LAK": 0.098}, "as_percent_of_the_clean": {"r²SCAN": 12.5, "PBEsol": 12.2, "LAK": 12.8}, "agreement": "Every method has the resistance rise.", "fOhm_m2_on_every_other_k_point": {"r²SCAN": 0.1, "PBEsol": 0.1, "LAK": 0.103}}, "the_boundary": {"about": "In r²SCAN, against the perfect crystal with as many atoms. An atom is disturbed if its dozen or so nearest neighbours lie, as a root mean square, over 0.26 Å from their places on either side. Those counts, the distances and the holes are of the host's atoms alone. A guest's neighbours reach to 1.25 times its shortest bond to another element, allowing for the atoms' sizes.", "guests": [{"height_over_the_boundary's_plane_A": -1.1, "neighbours_A": [["Ru", 1.95], ["Ru", 1.98], ["Ru", 2.0], ["Ru", 2.07], ["Ru", 2.14]], "Voronoi_volume_A3": 9.9, "Bader_charge_e": -0.79}], "the_guest_in_the_bulk": {"sort": "an added atom", "neighbours_A": [["Ru", 2.0], ["Ru", 2.0], ["Ru", 2.0], ["Ru", 2.0], ["Ru", 2.0], ["Ru", 2.0]], "Voronoi_volume_A3": 8.0, "Bader_charge_e": -0.9}, "farthest_that_a_host_atom_moved_A": 0.8, "with_the_guests": {"repeat's_area_A2": 100.7, "excess_volume_A3_per_A2": 0.36, "disturbed_atoms_per_nm2": 40.7, "thickness_of_their_layer_A": 7.3, "change_in_pairs_within_3.24_A_per_nm2": {"Ru–Ru": -20.8}, "shortest_distances_A": {"Ru–Ru": {"here": 2.4, "in_the_bulk": 2.64}}, "roomiest_hole's_distance_to_its_atoms_A": {"here": 2.15, "in_the_bulk": 1.89}}, "clean": {"repeat's_area_A2": 100.7, "excess_volume_A3_per_A2": 0.29, "disturbed_atoms_per_nm2": 38.7, "thickness_of_their_layer_A": 6.9, "change_in_pairs_within_3.24_A_per_nm2": {"Ru–Ru": -16.9}, "shortest_distances_A": {"Ru–Ru": {"here": 2.39, "in_the_bulk": 2.64}}, "roomiest_hole's_distance_to_its_atoms_A": {"here": 2.11, "in_the_bulk": 1.89}}}, "structure": {"repeat_in_the_plane_A": [[9.7382, 0.0, 0.0], [4.1066, 10.3436, 0.0]], "lower_crystal": {"fills_the_heights_below_A": -0.134, "vectors_A": [[-9.7382, 0.0, 0.0], [-4.1066, -10.3436, 0.0], [-3.7427, -2.0334, 0.2681]], "atoms_A": [["Ru", 5.054, 1.687, -1.586], ["Ru", 3.558, 0.169, -0.022]]}, "atoms_between_A": [["Ru", 3.557, 0.163, -0.042], ["Ru", 10.288, 10.181, 0.042], ["Ru", 3.909, 8.487, 0.29], ["Ru", 6.536, 8.135, 0.306], ["Ru", 9.919, 6.438, 0.541], ["Ru", 2.8, 6.115, 0.565], ["Ru", 6.184, 4.414, 0.785], ["Ru", 8.802, 4.069, 0.806], ["Ru", 2.446, 2.372, 1.03], ["Ru", 5.061, 2.04, 1.084], ["Ru", 8.422, 0.353, 1.326], ["Ru", 1.313, 0.007, 1.353], ["Ru", 8.781, 8.663, 1.58], ["Ru", 11.404, 8.324, 1.685], ["Ru", 5.033, 6.609, 1.856], ["Ru", 7.663, 6.289, 1.922], ["Ru", 11.067, 4.581, 2.09], ["Ru", 3.95, 4.229, 2.144], ["Ru", 9.935, 2.195, 2.41], ["Ru", 7.306, 2.558, 2.413], ["Ru", 3.556, 0.511, 2.66], ["Ru", 6.161, 0.198, 2.675], ["Ru", 3.913, 8.851, 2.934], ["Ru", 6.497, 8.492, 2.965], ["Ru", 9.937, 6.788, 3.231], ["Ru", 2.796, 6.502, 3.274], ["Ru", 8.822, 4.419, 3.454], ["Ru", 6.17, 4.769, 3.47], ["Ru", 2.454, 2.701, 3.714], ["Ru", 5.052, 2.397, 3.73], ["Ru", 8.414, 0.7, 3.995], ["Ru", 1.307, 0.361, 4.002], ["Ru", 8.803, 8.944, 4.167], ["Ru", 11.411, 8.689, 4.386], ["Ru", 7.62, 6.634, 4.535], ["Ru", 5.021, 7.022, 4.608], ["Ru", 11.044, 4.871, 4.725], ["Ru", 3.951, 4.616, 4.764], ["Ru", 9.997, 2.532, 5.018], ["Ru", 7.34, 3.018, 5.126], ["Ru", 3.501, 0.796, 5.341], ["C", 7.331, 1.121, 5.706], ["Ru", 12.246, 6.712, 5.964], ["Ru", 8.841, 4.97, 5.993], ["Ru", 5.768, 0.002, 6.012], ["Ru", 9.687, 7.462, 6.04], ["Ru", 7.101, 8.638, 6.089], ["Ru", 6.181, 5.212, 6.261], ["Ru", 5.016, 2.812, 6.271], ["Ru", 2.38, 2.788, 6.556], ["Ru", 12.779, 10.278, 6.599], ["Ru", 1.363, 0.115, 6.655], ["Ru", 4.574, 8.107, 6.74], ["Ru", 3.724, 4.893, 7.198], ["Ru", 9.588, 2.344, 7.371], ["Ru", 10.851, 4.868, 7.47], ["Ru", 11.456, 8.505, 7.572], ["Ru", 7.048, 1.835, 7.705], ["Ru", 7.794, 6.762, 7.911], ["Ru", 4.327, 1.346, 8.134], ["Ru", 8.033, 4.213, 8.153], ["Ru", 8.969, 9.103, 8.155], ["Ru", 5.221, 6.447, 8.565], ["Ru", 5.547, 3.808, 8.625], ["Ru", 6.284, 8.836, 8.669], ["Ru", 1.738, 1.199, 8.798], ["Ru", 2.508, 6.167, 9.088], ["Ru", 2.848, 3.486, 9.109], ["Ru", 8.878, 0.755, 9.272], ["Ru", 3.675, 8.471, 9.352], ["Ru", 9.613, 5.733, 9.598], ["Ru", 10.023, 3.132, 9.714], ["Ru", 6.249, 0.365, 9.775], ["Ru", 10.752, 8.128, 9.925], ["Ru", 6.995, 5.374, 10.156], ["Ru", 7.384, 2.694, 10.198], ["Ru", 7.754, 10.328, 10.348], ["Ru", 8.124, 7.742, 10.393], ["Ru", 4.386, 5.01, 10.645], ["Ru", 4.756, 2.352, 10.684], ["Ru", 5.141, 10.001, 10.882], ["Ru", 5.521, 7.4, 10.971], ["Ru", 11.527, 4.661, 11.205], ["Ru", 2.161, 2.014, 11.278], ["Ru", 12.245, 9.627, 11.448], ["Ru", 2.903, 7.029, 11.516], ["Ru", 8.888, 4.271, 11.74], ["Ru", 9.269, 1.639, 11.778], ["Ru", 9.606, 9.254, 11.988], ["Ru", 10.007, 6.645, 12.043], ["Ru", 6.262, 3.891, 12.269], ["Ru", 6.63, 1.26, 12.288], ["Ru", 7.01, 8.897, 12.519], ["Ru", 7.39, 6.28, 12.576], ["Ru", 3.653, 3.53, 12.8], ["Ru", 4.021, 0.913, 12.843], ["Ru", 4.387, 8.53, 13.067], ["Ru", 4.769, 5.913, 13.106], ["Ru", 10.755, 3.164, 13.34], ["Ru", 1.397, 0.547, 13.376], ["Ru", 11.504, 8.16, 13.603], ["Ru", 11.883, 5.535, 13.648], ["Ru", 8.132, 2.786, 13.863], ["Ru", 8.512, 0.173, 13.915], ["Ru", 8.884, 7.787, 14.141], ["Ru", 9.26, 5.17, 14.186], ["Ru", 5.519, 2.422, 14.404], ["Ru", 10.001, 10.151, 14.45], ["Ru", 6.26, 7.422, 14.672], ["Ru", 6.638, 4.802, 14.714], ["Ru", 2.898, 2.058, 14.941], ["Ru", 7.378, 9.782, 14.983], ["Ru", 3.641, 7.048, 15.208], ["Ru", 4.019, 4.431, 15.253], ["Ru", 10.012, 1.688, 15.476], ["Ru", 4.757, 9.423, 15.525], ["Ru", 10.755, 6.679, 15.743], ["Ru", 11.134, 4.064, 15.787], ["Ru", 7.392, 1.322, 16.017], ["Ru", 11.875, 9.05, 16.06]], "upper_crystal": {"fills_the_heights_above_A": 16.168, "vectors_A": [[-9.7382, 0.0, 0.0], [-4.1066, -10.3436, 0.0], [0.7426, 4.988, 0.2679]], "atoms_A": [["Ru", 8.134, 6.311, 16.28], ["Ru", 8.511, 3.694, 16.324]]}}, "run_times": ["relaxations of the guest in the boundary's holes, on the learned potential PET-MAD (238 atoms): 542 s on 32 vCPUs (AMD EPYC).", "r²SCAN relaxation of the boundary with its guest, in our DFT code (238 atoms): 18 s on one H200.", "r²SCAN single points of the grains' perfect crystals, in our DFT code, 2 runs (2 atoms): 10 to 12 s each on one H200.", "r²SCAN relaxation of the clean boundary, in our DFT code (236 atoms): 16 s on one H200.", "relaxations of the guest in the perfect crystal's holes, on the learned potential PET-MAD (145 atoms): 63 s on 16 vCPUs (Intel Xeon).", "r²SCAN relaxation of the guest in the perfect crystal, in our DFT code, 3 runs (144 to 145 atoms): 190 to 307 s each on 16 vCPUs (AMD EPYC).", "r²SCAN single point of the perfect supercell, in our DFT code (144 atoms): 56 s on 16 vCPUs (AMD EPYC).", "r²SCAN single point of the guest in the perfect crystal, in our DFT code (145 atoms): 96 s on one H200.", "r²SCAN single point of the perfect supercell, in our DFT code (144 atoms): 72 s on one H200.", "PBEsol relaxation of the bulk, in our DFT code (2 atoms): 8 s on 16 vCPUs (AMD EPYC).", "PBEsol single point of the guest in the perfect crystal, in our DFT code (145 atoms): 54 s on one H200.", "PBEsol single point of the perfect supercell, in our DFT code (144 atoms): 40 s on one H200.", "RPBE relaxation of the bulk, in our DFT code (2 atoms): 9 s on 16 vCPUs (AMD EPYC).", "RPBE single point of the guest in the perfect crystal, in our DFT code (145 atoms): 67 s on one H200.", "RPBE single point of the perfect supercell, in our DFT code (144 atoms): 44 s on one H200.", "r²SCAN single point of the bicrystal with its guests, in our DFT code (238 atoms): 96 s on one H200.", "PBEsol single point of the bicrystal with its guests, in our DFT code (238 atoms): 53 s on one H200.", "PBEsol single points of the grains' perfect crystals, in our DFT code (2 atoms): 13 s on one H200.", "RPBE single point of the bicrystal with its guests, in our DFT code (238 atoms): 62 s on one H200.", "RPBE single points of the grains' perfect crystals, in our DFT code (2 atoms): 9 s on one H200.", "r²SCAN single point of the bicrystal, in our DFT code (236 atoms): 90 s on one H200.", "PBEsol single point of the bicrystal, in our DFT code (236 atoms): 50 s on one H200.", "RPBE single point of the bicrystal, in our DFT code (236 atoms): 46 s on one H200.", "r²SCAN transmission in our DFT code, 2 runs (343 to 344 atoms): 297 to 325 s each on one H200.", "PBEsol transmission in our DFT code, 2 runs (343 to 344 atoms): 279 to 292 s each on one H200.", "LAK transmission in our DFT code, 2 runs (343 to 344 atoms): 324 to 342 s each on one H200.", "r²SCAN relaxation of the boundary with its guests taken out again, in our DFT code (236 atoms): 26 s on one H200."]}